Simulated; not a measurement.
{"formula": "C26H26S2", "space_group": "P-1", "property": "effective masses", "method": {"name": "r²SCAN+rVV10 without spin–orbit coupling or phonons, as the bare bands' conductivity masses, averaged over each edge's carriers at 300 K", "program": "The DFT code and BoltzTraP2 26.3.1", "known_error": "We have no test on crystals of molecules or on bands as narrow as its electrons', whose masses depend strongly on the functional, and whose real carriers often hop as small polarons."}, "notes": ["A carrier's mass is the harmonic mean over directions.", "The distance to the next band is the least at one k-point, among the states within 0.1 eV of the edge.", "Values are capped at 50 mₑ. A heavier mass is only rough, and the interpolation's noise can make it far too light.", "Coordinates of k are in the reciprocal axes of the conventional cell.", "The remaining notes are on the crystal's structure and ground state.", "In a crystal of molecules, the gap in r²SCAN+rVV10 was typically 35 to 45% narrower than by G₀W₀ in our tests."], "structure": {"cell": {"a": 4.468, "b": 9.313, "c": 12.125, "alpha": 88.94, "beta": 80.04, "gamma": 78.37}, "sites": [["C", "2i", 0.005, 0.4248, 0.3985], ["C", "2i", 0.0604, 0.0507, 0.7967], ["C", "2i", 0.0188, 0.3221, 0.0599], ["C", "2i", 0.1355, 0.8009, 0.8889], ["C", "2i", 0.0903, 0.0759, 0.155], ["C", "2i", 0.1573, 0.8395, 0.2593], ["C", "2i", 0.1935, 0.4398, 0.5754], ["C", "2i", 0.1953, 0.3666, 0.4738], ["C", "2i", 0.2157, 0.8738, 0.3638], ["C", "2i", 0.3147, 0.7063, 0.2065], ["C", "2i", 0.408, 0.3568, 0.6403], ["C", "2i", 0.4317, 0.7767, 0.4127], ["C", "2i", 0.4715, 0.3911, 0.7443], ["H", "2i", 0.0082, 0.367, 0.3213], ["H", "2i", 0.1492, 0.5882, 0.9673], ["H", "2i", 0.138, 0.1042, 0.8631], ["H", "2i", 0.0961, 0.9768, 0.4052], ["H", "2i", 0.1327, 0.3681, 0.1199], ["H", "2i", 0.2454, 0.8452, 0.9512], ["H", "2i", 0.2681, 0.0061, 0.7358], ["H", "2i", 0.1908, 0.1199, 0.2203], ["H", "2i", 0.1961, 0.2831, -0.0132], ["H", "2i", 0.324, 0.7575, 0.8199], ["H", "2i", 0.2864, 0.0339, 0.0882], ["H", "2i", 0.2646, 0.6791, 0.1259], ["H", "2i", 0.3533, 0.4938, 0.7862], ["S", "2i", 0.4587, 0.1987, 0.4586]], "relaxed_in": "r²SCAN+rVV10", "starting_structure": "a measured one from the Crystallography Open Database"}, "values": {"electron_mass_mₑ": 4.8, "electron_masses_by_direction_mₑ": {"along a": 1.7, "at 8° from [01−1]": "over 50", "at 8° from [1−1−1]": "over 50"}, "electron_density_of_states_mass_mₑ": 6.4, "effective_density_of_conduction_states_at_300_K_per_cm3": 4.1e+20, "conduction_bottom_at": "zone-boundary point k = (0.5, 0.5, 0)", "distance_to_the_next_conduction_band_eV": 0.83, "hole_mass_mₑ": 2.7, "hole_masses_by_direction_mₑ": {"at 2° from a": 1.1, "at 2° from the normal to the ac plane": 5.7, "normal to the ab plane": "over 50"}, "hole_density_of_states_mass_mₑ": 3.6, "effective_density_of_valence_states_at_300_K_per_cm3": 1.7e+20, "valence_top_at": "zone-boundary point k = (0.5, 0, 0.5)", "distance_to_the_next_valence_band_eV": 0.11}, "ground_state": {"method": "r²SCAN+rVV10", "program": "dft", "energy_above_hull_meV_per_atom": 93, "magnetic_order": "none"}, "notes_on_the_results": {"notes": ["The conduction band comes within 0.02 eV of its bottom at the zone-boundary point k = (0.5, 0, 0.5) too.", "Electrons, whose edge lies at the zone-boundary point k = (0.5, 0.5, 0): 1.66 mₑ along a, 69 at 8° from [01−1] and 230 at 8° from [1−1−1], with a harmonic mean of 4.83. Their band comes within 0.02 eV of that edge at the zone-boundary point k = (0.5, 0, 0.5), where the gap counts as direct. Their density-of-states mass, with all bands and valleys, is 6.42 mₑ. At the edge's own wavevector, the next band lies 1.07 eV higher. Among the states within 0.1 eV of the edge, that vertical distance falls to about 0.83 eV.", "Holes, whose edge lies at the zone-boundary point k = (0.5, 0, 0.5): 1.05 mₑ at 2° from a, 5.68 at 2° from the normal to the ac plane and 4500 normal to the ab plane, with a harmonic mean of 2.65. Their density-of-states mass, with all bands and valleys, is 3.64 mₑ. At the edge's own wavevector, the next band lies 0.16 eV lower. Among the states within 0.1 eV of the edge, that vertical distance falls to about 0.11 eV."]}, "run_times": {"this_property": ["r²SCAN+rVV10 single point with band energies, 6 runs (54 atoms, 20 k-points): from 9 s (bands at 2 k-points) to 45 s (bands at 179 k-points) on 16 vCPUs (Intel Xeon), summing to 2.8 min.", "BoltzTraP2, band interpolation and Boltzmann transport (54 atoms, 3 bands, 433 irreducible k-points): 5 s on 4 vCPUs (AMD EPYC).", "Together these used 45 vCPU-minutes."]}}